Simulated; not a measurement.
{"formula": "ZrFe5Si3", "space_group": "P4/mmm", "property": "plasma frequency and Fermi velocity", "method": {"name": "r²SCAN", "program": "The DFT code and BoltzTraP2 26.3.1", "known_error": "In our tests on 28 metals, its plasma frequencies missed the measured ones by 13% in the median and were mostly too high, most of all in the magnets Fe and FeSn, at 1.7 and 2.6 times the measured."}, "notes": ["BoltzTraP2 interpolated the bands from 242 irreducible k-points. The sums over the Fermi surface are at 300 K, without spin–orbit coupling. The plasma frequency is Drude's, unscreened. All electrons are taken to have one mean free path λ, which isn't calculated. Correlations that make electrons heavier are left out.", "These are the figures of the magnetic order that is given, and can change much with that order.", "The remaining notes are on the crystal's structure and ground state.", "r²SCAN puts the magnetic metals Cr, Fe and Co too low in energy beside many of their compounds, so one that has been made can seem unstable, most of all where that element is among its competing phases.", "r²SCAN can give a metal moments that are too large, or that the real one lacks, and can choose the wrong order."], "caution": "The crystal's structure or ground state is in some doubt; see the notes after the results.", "values": {"plasma_frequency_eV": 2.95, "rms_fermi_velocity_1e5_m_per_s": 3.28, "resistivity_times_mean_free_path_1e-16_ohm_m2": 19.9, "lowest_plasma_frequency_eV": 2.3, "highest_plasma_frequency_eV": 3.22, "resistivity_times_mean_free_path_along_best_axis_1e-16_ohm_m2": 16.8, "resistivity_times_mean_free_path_along_worst_axis_1e-16_ohm_m2": 31.8}, "structure": {"cell": {"a": 3.662, "c": 8.728}, "sites": [["Zr", "1a", 0, 0, 0], ["Fe", "1d", 0.5, 0.5, 0.5], ["Fe", "4i", 0, 0.5, 0.3021], ["Si", "1b", 0, 0, 0.5], ["Si", "2h", 0.5, 0.5, 0.1337]], "relaxed_in": "r²SCAN", "starting_structure": "a calculated one, made by putting other elements into a structure from the Materials Project or the Crystallography Open Database and relaxing it with the learned potential PET-OMat"}, "ground_state": {"method": "r²SCAN", "program": "dft", "energy_above_hull_meV_per_atom": 13, "magnetic_order": "antiferromagnetic"}, "notes_on_the_results": {"notes": ["The plasma frequency is 3.22 eV in the ab plane and 2.30 along c, with a root mean square of 2.95. On their own k-mesh, these sums have 0.40 states per eV and atom at the Fermi level.", "The resistivity times λ is 16.8 × 10⁻¹⁶ Ω m² in the ab plane and 31.8 along c, with a harmonic mean of 19.9.", "The remaining notes are on the crystal's structure and ground state.", "The crystal's relaxation moved far from the starting structure."]}, "run_times": {"this_property": ["r²SCAN single point with band energies, 5 runs (18 atoms, 392 k-points, spin-polarised): from 28 s (bands at 45 k-points) to 94 s (bands at 320 k-points) on 16 vCPUs (AMD EPYC), summing to 4.9 min.", "BoltzTraP2, band interpolation and Boltzmann transport, 3 runs (18 atoms, 16 bands): from 5 s (45 irreducible k-points) to 8 s (242 irreducible k-points) on 4 vCPUs (AMD EPYC), summing to 18 s.", "Together these used 79 vCPU-minutes."]}}